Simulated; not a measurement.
{"layers_of": "CH3C", "formula": "C2H3", "series": "Only the coverage changes.", "face": "ScSi(010)", "about": "Part of a network of reactions for the thermal atomic layer deposition of ScSi on itself. The slab was cut from the crystal at rev-vdW-DF2's lattice (a = 3.975, b = 9.870, c = 3.658 Å), and is 7.6 Å thick, with its lowest 50% of atoms held and Sc and Si outermost. In rev-vdW-DF2 it had the lowest surface energy of 26 endings of 9 low-index faces that aren't polar, each in its smallest cell, at chemical potentials midway between those of the film's equilibria with its two neighbouring solids. In rev-vdW-DF2's tests of this slab with Cl, CO and an adatom, a finer k-mesh than the energies' moved an energy of adsorption by up to 0.01 eV (0.6%), a wider cell (where the site was the same) by 0.007 eV (0.3%), and more held layers by 0.02 eV (1.1%), where the percentages are of those energies' mean size. Its low work function can bring the program's warning of density in the vacuum, but 7.5 Å more vacuum moved the energies of HN(CH₃)₂, CH₃ and Br by at most 0.001 eV (0.1% of their binding).", "method": "Plane-wave PAW DFT in our DFT code. rev-vdW-DF2 made the structures and vibrations, from starts that learned potentials proposed, and r²SCAN+rVV10, optB88-vdW and RPBE are single points on those structures. optB88-vdW is close kin to rev-vdW-DF2, so their agreement shows little. RPBE has no dispersion, so it binds large fragments too weakly, to the slab and to each other. A star marks what is adsorbed. Energies are electronic, with no zero-point energy unless they say so. PET-MAD ran with D3 dispersion. The slab is Sc32Si32, with its lowest 32 atoms held, in a cell of 1.16 nm² by 25 Å, with a dipole correction. Its k-mesh is 2×2 shifted for structures and 3×3 for energies, which are extrapolated from a Gaussian smearing of 0.2 eV. Each energy had a search for lower electronic states. rev-vdW-DF2's also tested for a magnet, and the other methods have spin only where it found one. Each layer is the lowest that was found with every copy whole and touching the slab, and with no atom of the slab over about 1.8 Å from its site. It has to repeat with the cell, so an order that doesn't fit is missed. Copies may not come within bonding distance, of about 1.25 single bonds, except by metal, Si or B atoms, or as bare P. Nothing here tests a layer against breaking up, or against a compound of the film.", "known_errors": ["Against 9 binding energies of H, O and small molecules on Ru, Rh and Ir, derived from measurements, the mean absolute error was 0.33 eV (29% of the mean size) in rev-vdW-DF2, 0.49 (43%) in r²SCAN+rVV10, 0.33 (29%) in optB88-vdW and 0.29 (25%) in RPBE. In rev-vdW-DF2, all of them were too strong. RPBE's error is mostly that of NH₃ and two alkanes, which it binds too weakly or not at all. In rev-vdW-DF2, 7 differences between them of over 0.2 eV (0.61 on average) were 25% off, and 100% had the right sign. So rev-vdW-DF2 missed our pass mark (0.2 eV and 25%, with differences under 50% off and 85% right in sign). Trends between faces are barely tested. No measured case had a halogen, a precursor or a large ligand, or was on Mo or a compound.", "Against the 7 densest layers seen in vacuum on Ru and Rh, the mean absolute error was 0.10 of a layer (17% of the mean size) in rev-vdW-DF2, 0.14 (23%) in r²SCAN+rVV10, 0.10 (17%) in optB88-vdW and 0.08 (14%) in RPBE. Ours end where one more molecule binds by under 30 kT, partly at assumed temperatures, and Cl's and Br's were 56% and 31% too dense in rev-vdW-DF2, though slow sticking may limit the measured ones. Against 2 measured falls of binding with coverage on Ru, the mean absolute error was 0.18 eV (41% of the mean size) in rev-vdW-DF2, 0.15 (34%) in r²SCAN+rVV10, 0.18 (40%) in optB88-vdW and 0.07 (16%) in RPBE. So rev-vdW-DF2 met our pass mark (20% in the layers, and 0.2 eV and 50% in the falls). No measured case was of a large ligand, or on Mo or a compound.", "For 42 random fragments and faces, a search twice as long from another seed differed by 0.010 eV a copy on average over 216 counts (4% of their mean change with coverage), and 0.24 at worst, where no atom of the slab had moved by over 0.8 Å. Where one had, it was 0.037 eV a copy on average over 69 counts (11% of their mean change with coverage), and 0.23 at worst.", "In 54 random cases with no spin in the narrower cells, VASP's r²SCAN+rVV10 gave the changes in a copy's mean energy with coverage within 0.011 eV of this program's on average (2.4% of their mean size), and 0.05 eV at worst."], "search": "At each count the learned potential PET-MAD began 80 to 96 relaxations, of ordered and random arrangements and of changes to the lowest. Another learned potential also ranked the lowest, with short anneals. DFT relaxed up to 5 of each count, and a lower one may exist.", "reaction": "2 CH4(g) → CH3C* + 2.5 H2(g)", "how_to_read": "A further copy's energy is the mean for those added since the row before. Structures have z from the clean slab's highest atom, and leave out H. Distances between copies leave out H. Only the last listed copy vibrates, with everything else still, and it needn't be a typical one.", "clean_face_in_rev-vdW-DF2": {"sides_Å": [[10.8, 0.0], [-0.9, 10.77]], "repeats_of_its_smallest_cell": 8, "work_function_eV": 2.93, "highest_atoms_Å": "Si 6.81 7.40 -2.08; Si 1.41 7.40 -2.08; Si 4.34 4.71 -2.08; Si 7.26 2.02 -2.08; Si 9.74 4.71 -2.08; Si 1.86 2.02 -2.08; Si 3.89 10.10 -2.08; Si 9.29 10.10 -2.08; Si 5.58 6.06 -0.42; Si 0.17 6.06 -0.42; Si 3.10 3.37 -0.42; Si 6.02 0.67 -0.42; Si 8.50 3.37 -0.42; Si 0.62 0.67 -0.42; Si 2.65 8.75 -0.42; Si 8.05 8.75 -0.42; Sc 8.28 6.06 0.00; Sc 2.87 6.06 0.00; Sc 5.80 3.37 0.00; Sc 8.72 0.67 0.00; Sc 0.40 3.37 0.00; Sc 3.32 0.67 0.00; Sc 5.35 8.75 0.00; Sc -0.05 8.75 0.00"}, "layers": [{"copies": 1, "per_nm²": 0.9, "each_further_copy_eV": {"rev-vdW-DF2": 1.96, "r²SCAN+rVV10": 2.2, "optB88-vdW": 1.92, "RPBE": 2.7, "range": "0.78 eV, 36% of their mean size (0.28 eV without RPBE)", "signs": "agree"}, "in_rev-vdW-DF2": {"copies_by_their_bonds": {"C to 1 Sc; C to 2 Sc and 2 Si; H to 1 Sc": 1}, "bonds_to_the_slab_Å": {"C–Sc": "2.22 to 2.61", "C–Si": "2.01", "H–Sc": "2.21"}, "mean_bader_charge_e": -1.72, "work_function_eV": 2.94, "largest_move_of_a_slab_atom_Å": 0.22, "the_last_copy's_wavenumbers_cm-1": "173 206 265 333 437 463 970 1008 1031 1364 1371 1474 2463 2910 2957", "structure_Å": "C -1.06 4.70 0.83; C -1.51 5.11 2.21"}}, {"copies": 2, "per_nm²": 1.7, "each_further_copy_eV": {"rev-vdW-DF2": 1.76, "r²SCAN+rVV10": 1.97, "optB88-vdW": 1.73, "RPBE": 2.56, "range": "0.83 eV, 41% of their mean size (0.24 eV without RPBE)", "signs": "agree"}, "mean_of_all_copies_eV": {"rev-vdW-DF2": 1.86, "r²SCAN+rVV10": 2.09, "optB88-vdW": 1.83, "RPBE": 2.63}, "in_rev-vdW-DF2": {"copies_by_their_bonds": {"C to 1 Sc; C to 2 Sc and 2 Si; H to 1 Sc": 2}, "bonds_to_the_slab_Å": {"C–Sc": "2.23 to 2.58", "C–Si": "2.01 to 2.09", "H–Sc": "2.17"}, "to_the_nearest_other_copy_Å": "3.33", "mean_bader_charge_e": -1.67, "work_function_eV": 2.91, "largest_move_of_a_slab_atom_Å": 0.27, "the_last_copy's_wavenumbers_cm-1": "180 223 238 342 411 468 965 1003 1033 1366 1370 1484 2445 2915 2969", "structure_Å": "C 9.41 10.21 0.83; C 8.87 10.59 2.19; C 1.74 1.91 0.83; C 2.28 1.52 2.19"}}, {"copies": 3, "per_nm²": 2.6, "each_further_copy_eV": {"rev-vdW-DF2": 2.04, "r²SCAN+rVV10": 2.24, "optB88-vdW": 1.97, "RPBE": 2.83, "range": "0.86 eV, 38% of their mean size (0.27 eV without RPBE)", "signs": "agree"}, "mean_of_all_copies_eV": {"rev-vdW-DF2": 1.92, "r²SCAN+rVV10": 2.14, "optB88-vdW": 1.87, "RPBE": 2.69}, "in_rev-vdW-DF2": {"copies_by_their_bonds": {"C to 1 Sc; C to 2 Sc and 2 Si; H to 1 Sc": 2, "C to 1 Sc; C to 2 Sc and 1 Si; H to 1 Sc": 1}, "bonds_to_the_slab_Å": {"C–Sc": "2.11 to 2.62", "C–Si": "1.94 to 2.00", "H–Sc": "2.12 to 2.21"}, "to_the_nearest_other_copy_Å": "3.09 to 3.70", "mean_bader_charge_e": -1.66, "work_function_eV": 3.03, "largest_move_of_a_slab_atom_Å": 0.27, "the_last_copy_is_bonded": "C to 1 Sc; C to 2 Sc and 1 Si; H to 1 Sc", "the_last_copy's_wavenumbers_cm-1": "132 226 246 357 413 432 964 1010 1066 1363 1382 1499 2486 2876 2937", "structure_Å": "C 9.27 10.07 0.81; C 8.70 10.39 2.17; C 3.91 10.10 0.81; C 4.37 9.72 2.20; C 1.32 1.66 1.12; C 1.98 1.15 2.37"}}, {"copies": 4, "per_nm²": 3.4, "each_further_copy_eV": {"rev-vdW-DF2": 1.85, "r²SCAN+rVV10": 2.11, "optB88-vdW": 1.83, "RPBE": 2.65, "range": "0.82 eV, 39% of their mean size (0.28 eV without RPBE)", "signs": "agree"}, "mean_of_all_copies_eV": {"rev-vdW-DF2": 1.9, "r²SCAN+rVV10": 2.13, "optB88-vdW": 1.86, "RPBE": 2.68}, "in_rev-vdW-DF2": {"copies_by_their_bonds": {"C to 1 Sc; C to 2 Sc and 2 Si; H to 1 Sc": 4}, "bonds_to_the_slab_Å": {"C–Sc": "2.21 to 2.60", "C–Si": "2.00 to 2.10", "H–Sc": "2.16 to 2.21"}, "to_the_nearest_other_copy_Å": "3.34 to 3.36", "mean_bader_charge_e": -1.66, "work_function_eV": 2.94, "largest_move_of_a_slab_atom_Å": 0.27, "the_last_copy's_wavenumbers_cm-1": "190 208 266 346 424 488 968 1000 1033 1367 1371 1473 2463 2911 2967", "structure_Å": "C 4.51 4.76 0.84; C 4.87 4.21 2.20; C 1.44 7.59 0.84; C 0.86 7.94 2.19; C 3.68 10.06 0.84; C 4.19 9.69 2.22; C 6.80 7.23 0.83; C 7.35 6.91 2.20"}}, {"copies": 5, "per_nm²": 4.3, "each_further_copy_eV": {"rev-vdW-DF2": 1.91, "r²SCAN+rVV10": 2.1, "optB88-vdW": 1.84, "RPBE": 2.73, "range": "0.89 eV, 41% of their mean size (0.26 eV without RPBE)", "signs": "agree"}, "mean_of_all_copies_eV": {"rev-vdW-DF2": 1.9, "r²SCAN+rVV10": 2.12, "optB88-vdW": 1.86, "RPBE": 2.69}, "in_rev-vdW-DF2": {"copies_by_their_bonds": {"C to 1 Sc; C to 2 Sc and 2 Si; H to 1 Sc": 4, "C to 1 Sc; C to 3 Sc and 1 Si; H to 1 Sc": 1}, "bonds_to_the_slab_Å": {"C–Sc": "2.22 to 2.76", "C–Si": "1.84 to 2.08", "H–Sc": "2.17 to 2.24"}, "to_the_nearest_other_copy_Å": "3.32 to 3.83", "mean_bader_charge_e": -1.71, "work_function_eV": 2.96, "largest_move_of_a_slab_atom_Å": 0.46, "the_last_copy_is_bonded": "C to 1 Sc; C to 3 Sc and 1 Si; H to 1 Sc", "the_last_copy's_wavenumbers_cm-1": "136 169 208 286 306 492 958 993 1055 1319 1416 1466 2564 2615 2931", "structure_Å": "C 1.41 7.60 0.82; C 1.73 7.08 2.21; C 1.90 2.19 0.85; C 1.41 2.61 2.22; C 4.30 4.49 0.84; C 4.80 4.08 2.21; C 3.90 9.85 0.83; C 3.56 10.36 2.22; C 8.11 8.48 0.93; C 7.45 9.20 2.09"}}, {"copies": 6, "per_nm²": 5.2, "each_further_copy_eV": {"rev-vdW-DF2": 2.01, "r²SCAN+rVV10": 2.2, "optB88-vdW": 1.93, "RPBE": 2.87, "range": "0.94 eV, 42% of their mean size (0.27 eV without RPBE)", "signs": "agree"}, "mean_of_all_copies_eV": {"rev-vdW-DF2": 1.92, "r²SCAN+rVV10": 2.14, "optB88-vdW": 1.87, "RPBE": 2.72}, "in_rev-vdW-DF2": {"copies_by_their_bonds": {"C to 1 Sc; C to 2 Sc and 2 Si; H to 1 Sc": 4, "C to 3 Sc and 1 Si; H to 1 Sc": 1, "C to 1 Sc; C to 2 Sc and 1 Si; H to 1 Sc": 1}, "bonds_to_the_slab_Å": {"C–Sc": "2.15 to 2.79", "C–Si": "1.83 to 2.05", "H–Sc": "2.13 to 2.29"}, "to_the_nearest_other_copy_Å": "3.13 to 3.92", "mean_bader_charge_e": -1.68, "work_function_eV": 3.04, "largest_move_of_a_slab_atom_Å": 0.48, "the_last_copy_is_bonded": "C to 1 Sc; C to 2 Sc and 1 Si; H to 1 Sc", "the_last_copy's_wavenumbers_cm-1": "131 232 242 360 416 465 972 1003 1059 1362 1385 1495 2459 2870 2926", "structure_Å": "C 8.15 8.76 0.95; C 7.42 9.46 2.09; C 4.32 4.52 0.83; C 4.88 4.20 2.20; C 9.73 4.94 0.84; C 9.18 5.20 2.23; C 1.17 7.38 0.84; C 1.60 6.87 2.21; C 2.07 2.07 0.85; C 1.58 2.45 2.24; C 3.53 9.41 1.10; C 3.09 10.08 2.38"}}, {"copies": 7, "per_nm²": 6.0, "each_further_copy_eV": {"rev-vdW-DF2": 2.25, "r²SCAN+rVV10": 2.47, "optB88-vdW": 2.16, "RPBE": 3.11, "range": "0.95 eV, 38% of their mean size (0.31 eV without RPBE)", "signs": "agree"}, "mean_of_all_copies_eV": {"rev-vdW-DF2": 1.97, "r²SCAN+rVV10": 2.19, "optB88-vdW": 1.91, "RPBE": 2.78}, "in_rev-vdW-DF2": {"copies_by_their_bonds": {"C to 1 Sc; C to 2 Sc and 2 Si; H to 1 Sc": 4, "C to 1 Sc; C to 2 Sc and 1 Si; H to 1 Sc": 2, "C to 2 Sc and 1 Si": 1}, "bonds_to_the_slab_Å": {"C–Sc": "2.10 to 2.64", "C–Si": "1.84 to 2.08", "H–Sc": "2.14 to 2.22"}, "to_the_nearest_other_copy_Å": "3.09 to 3.64", "mean_bader_charge_e": -1.64, "work_function_eV": 3.14, "largest_move_of_a_slab_atom_Å": 0.44, "the_last_copy_is_bonded": "C to 1 Sc; C to 2 Sc and 1 Si; H to 1 Sc", "the_last_copy's_wavenumbers_cm-1": "150 213 270 369 434 446 975 1009 1065 1372 1386 1480 2527 2901 2938", "structure_Å": "C 4.50 4.86 0.81; C 4.76 4.36 2.22; C 8.15 3.60 1.03; C 8.87 3.42 2.37; C 9.05 9.95 0.84; C 8.50 10.39 2.19; C 1.85 7.84 1.13; C 1.14 8.16 2.41; C 3.78 10.24 0.82; C 4.30 9.91 2.21; C 6.87 7.35 0.83; C 7.33 6.95 2.21; C 1.14 1.56 1.15; C 1.78 1.06 2.42"}}, {"copies": 8, "per_nm²": 6.9, "each_further_copy_eV": {"rev-vdW-DF2": 2.36, "r²SCAN+rVV10": 2.55, "optB88-vdW": 2.31, "RPBE": 3.42, "range": "1.11 eV, 42% of their mean size (0.24 eV without RPBE)", "signs": "agree"}, "mean_of_all_copies_eV": {"rev-vdW-DF2": 2.02, "r²SCAN+rVV10": 2.23, "optB88-vdW": 1.96, "RPBE": 2.86}, "in_rev-vdW-DF2": {"copies_by_their_bonds": {"C to 1 Sc; C to 2 Sc and 1 Si; H to 1 Sc": 4, "C to 1 Sc; C to 2 Sc and 2 Si; H to 1 Sc": 4}, "bonds_to_the_slab_Å": {"C–Sc": "2.17 to 2.70", "C–Si": "1.85 to 2.03", "H–Sc": "2.13 to 2.24"}, "to_the_nearest_other_copy_Å": "3.13 to 3.30", "mean_bader_charge_e": -1.62, "work_function_eV": 3.18, "largest_move_of_a_slab_atom_Å": 0.46, "the_last_copy_is_bonded": "C to 1 Sc; C to 2 Sc and 1 Si; H to 1 Sc", "the_last_copy's_wavenumbers_cm-1": "200 229 283 355 428 482 974 1003 1052 1364 1389 1486 2471 2901 2939", "structure_Å": "C 6.14 6.71 0.99; C 6.66 6.31 2.34; C 1.60 1.95 0.86; C 2.06 1.42 2.21; C 7.93 2.71 0.99; C 7.41 3.11 2.34; C -0.70 5.44 1.14; C -0.21 4.85 2.44; C 3.88 9.91 0.80; C 4.48 9.69 2.18; C 1.66 7.47 0.86; C 1.21 8.01 2.21; C 9.30 10.28 0.80; C 8.69 10.50 2.18; C 3.97 3.98 1.14; C 3.48 4.57 2.44"}}, {"copies": 9, "per_nm²": 7.7, "each_further_copy_eV": {"rev-vdW-DF2": 2.74, "r²SCAN+rVV10": 2.93, "optB88-vdW": 2.73, "RPBE": 4.06, "range": "1.33 eV, 43% of their mean size (0.20 eV without RPBE)", "signs": "agree"}, "mean_of_all_copies_eV": {"rev-vdW-DF2": 2.1, "r²SCAN+rVV10": 2.31, "optB88-vdW": 2.05, "RPBE": 2.99}, "in_rev-vdW-DF2": {"copies_by_their_bonds": {"C to 1 Sc; C to 2 Sc and 2 Si; H to 1 Sc": 5, "C to 1 Sc; C to 2 Sc and 1 Si; H to 1 Sc": 3, "C to 2 Sc and 1 Si": 1}, "bonds_to_the_slab_Å": {"C–Sc": "2.16 to 2.57", "C–Si": "1.87 to 2.04", "H–Sc": "2.08 to 2.20"}, "to_the_nearest_other_copy_Å": "2.97 to 3.31", "mean_bader_charge_e": -1.63, "work_function_eV": 3.17, "largest_move_of_a_slab_atom_Å": 0.6, "the_last_copy_is_bonded": "C to 1 Sc; C to 2 Sc and 2 Si; H to 1 Sc", "the_last_copy's_wavenumbers_cm-1": "180 241 275 362 480 535 976 996 1047 1375 1386 1512 2501 2924 2980", "structure_Å": "C 8.93 10.01 0.81; C 8.35 10.40 2.16; C 1.05 1.48 1.16; C 1.53 0.84 2.44; C 4.95 5.22 1.08; C 4.31 5.71 2.35; C 7.90 2.73 1.06; C 8.23 3.03 2.51; C -0.47 5.14 1.07; C 0.29 4.67 2.29; C 1.51 7.42 0.80; C 0.97 7.89 2.14; C 4.39 2.05 0.37; C 4.53 2.30 1.89; C 6.97 7.47 0.81; C 7.45 7.04 2.20; C 3.57 9.90 0.88; C 4.16 9.47 2.21"}}, {"copies": 10, "per_nm²": 8.6, "each_further_copy_eV": {"rev-vdW-DF2": 3.24, "r²SCAN+rVV10": 3.19, "optB88-vdW": 3.05, "RPBE": 4.29, "range": "1.24 eV, 36% of their mean size (0.19 eV without RPBE)", "signs": "agree"}, "mean_of_all_copies_eV": {"rev-vdW-DF2": 2.21, "r²SCAN+rVV10": 2.4, "optB88-vdW": 2.15, "RPBE": 3.12}, "in_rev-vdW-DF2": {"copies_by_their_bonds": {"C to 1 Sc; C to 2 Sc and 1 Si; H to 1 Sc": 2, "C to 1 Sc; C to 2 Sc and 2 Si; H to 1 Sc": 2, "C to 1 Sc; C to 2 Sc and 2 Si": 2, "C to 1 Sc; C to 2 Sc and 1 Si": 1, "C to 2 Sc and 1 Si": 1, "C to 3 Sc and 1 Si; H to 1 Sc": 1, "C to 1 Sc; C to 3 Sc and 1 Si": 1}, "bonds_to_the_slab_Å": {"C–Sc": "2.14 to 2.80", "C–Si": "1.82 to 1.97", "H–Sc": "2.13 to 2.27"}, "to_the_nearest_other_copy_Å": "3.03 to 3.52", "mean_bader_charge_e": -1.7, "work_function_eV": 2.98, "largest_move_of_a_slab_atom_Å": 0.59, "the_last_copy_is_bonded": "C to 1 Sc; C to 2 Sc and 1 Si; H to 1 Sc", "the_last_copy's_wavenumbers_cm-1": "213 281 319 360 442 501 983 1013 1077 1371 1400 1473 2608 2934 2970", "structure_Å": "C 6.58 0.27 1.04; C 6.22 -0.21 2.43; C 1.19 1.40 1.13; C 1.70 0.88 2.45; C 4.89 5.48 1.14; C 5.07 5.56 2.66; C 4.32 2.24 0.54; C 4.63 2.48 2.03; C 1.82 4.50 0.43; C 1.69 4.39 1.96; C 7.01 7.63 0.75; C 7.50 7.33 2.17; C 9.12 9.90 0.74; C 8.71 10.25 2.18; C 8.29 3.75 1.04; C 8.80 3.20 2.36; C 2.40 8.92 1.00; C 3.00 8.23 2.21; C -0.36 6.54 1.03; C -0.03 7.08 2.40"}}], "denser_layers": "With 11 copies PET-MAD's relaxations left no such layer: two copies came within bonding distance (32 starts). DFT didn't try that count. So the last row is where the search ended, and a real layer may saturate before or after it.", "whether_the_methods_agree_on_further_copies": {"margin_eV": 0.05, "on_each_member's_sign": {"agree": 10, "disagree": 0}, "on_each_pair's_order": {"agree": 40, "disagree": 0, "too_close_to_tell": 5}}, "run_times": ["a search for a fragment's layers with the learned potential PET-MAD (124 atoms): 4,127 s on 16 vCPUs (Intel Xeon).", "anneals by molecular dynamics, and relaxations with a learned potential, and not DFT, 10 runs (69 to 114 atoms): 110 to 167 s each on one shared H100.", "relaxations with a learned potential, and not DFT, 10 runs (69 to 114 atoms): 1 to 3 s each on one shared H100.", "rev-vdW-DF2 relaxation of a slab in our DFT code, 43 runs (64 to 114 atoms): 45 to 445 s each on 16 vCPUs (AMD EPYC, Intel Xeon).", "rev-vdW-DF2 single point on a slab in our DFT code, with a search for lower electronic states, 12 runs (64 to 114 atoms): 26 to 733 s each on 16 vCPUs (AMD EPYC, Intel Xeon).", "r²SCAN+rVV10 single point on a slab in our DFT code, with a search for lower electronic states, 11 runs (64 to 114 atoms): 99 to 617 s each on 16 vCPUs (AMD EPYC, Intel Xeon).", "optB88-vdW single point on a slab in our DFT code, with a search for lower electronic states, 11 runs (64 to 114 atoms): 34 to 200 s each on 16 vCPUs (AMD EPYC, Intel Xeon).", "RPBE single point on a slab in our DFT code, with a search for lower electronic states, 11 runs (64 to 114 atoms): 31 to 114 s each on 16 vCPUs (AMD EPYC, Intel Xeon).", "rev-vdW-DF2 force constants of an adsorbate by finite differences in our DFT code, 10 runs (69 to 114 atoms): 363 to 1,596 s each on 16 vCPUs (AMD EPYC, Intel Xeon)."]}